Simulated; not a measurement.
{"formula": "KBiCdCl6", "space_group": "P-31c", "property": "spin–orbit splittings at the band edges", "method": {"name": "r²SCAN with spin–orbit coupling", "program": "dft", "known_error": "In our tests on 11 semiconductors with no atom heavier than tellurium, r²SCAN's split-off energies were typically 5% under the measured ones (in Carrier and Wei, arXiv:cond-mat/0403409), while its gaps are usually too narrow, and its spin splittings have had only one test against measurement (Sakano et al., arXiv:1205.3005)."}, "notes": ["The bands, and so the gap, were made self-consistent with spin–orbit coupling, with no atom moved.", "The crystal has an inversion, which with time reversal keeps every level twofold, so no band's spins are split.", "The remaining notes are on the crystal's structure and ground state.", "Without spin–orbit coupling, the gap in r²SCAN+rVV10 of a compound of Pb, Bi or Po can be far wider than the real one, as it is in PbTe and Bi₂Te₃.", "With spin–orbit coupling a gap in r²SCAN+rVV10 is usually too narrow, so it needn't be nearer the real one than the gap without."], "structure": {"cell": {"a": 6.936, "c": 13.066}, "sites": [["K", "2b", 0, 0, 0], ["Bi", "2c", "1/3", "2/3", 0.25], ["Cd", "2d", "2/3", "1/3", 0.25], ["Cl", "12i", 0.0097, 0.3728, 0.6334]], "relaxed_in": "r²SCAN+rVV10", "starting_structure": "a calculated one from the Alexandria database"}, "values": {"r²SCAN_gap_without_the_coupling_eV": 4.48, "r²SCAN_gap_with_the_coupling_eV": 3.42, "valence_top_at": "M", "conduction_bottom_at": "H", "valence_spin_splitting_meV": 0, "valence_spin_splitting_coefficient_α_eV_Å": 0, "conduction_spin_splitting_meV": 0, "conduction_spin_splitting_coefficient_α_eV_Å": 0}, "ground_state": {"method": "r²SCAN+rVV10", "program": "dft", "energy_above_hull_meV_per_atom": 20, "magnetic_order": "none"}, "notes_on_the_results": {"notes": ["Without the coupling, neither edge is a threefold level that lies clear of the other bands, so no split-off energy is given."]}, "run_times": {"this_property": ["r²SCAN single point, 2 runs (18 atoms): 23 s (32 k-points) and 30 s (75 k-points) on 4 vCPUs (Intel Xeon).", "r²SCAN single point with band energies (18 atoms, 32 k-points, bands at 25 k-points): 9 s on 16 vCPUs (Intel Xeon).", "r²SCAN single point with band energies (18 atoms, 32 k-points, bands at 9 k-points): 32 s on 4 vCPUs (Intel Xeon).", "r²SCAN+SOC single point with band energies (18 atoms, 32 k-points, with a search for the band edges over many further k-points): 12 s on 16 vCPUs (AMD EPYC).", "Together these used 11 vCPU-minutes."]}}